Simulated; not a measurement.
{"formula": "TaN", "space_group": "P-62m", "property": "dilute substitutional solute", "of": {"solute": "Y", "on_the_site_of": "Ta"}, "method": {"name": "r²SCAN supercell, relaxed in a fixed cell and corrected for its strain", "program": "dft", "known_error": "In pure non-magnetic metals, plain r²SCAN missed 22 measured heats of solution by 0.13 eV on average and up to 0.5, 32 changes of volume by 0.6 Å³ and up to 3.8, with transition metals' the worst, and 18 bindings with a vacancy by 0.07 eV and up to 0.2, and all three heats at saturation were 0.3 to 0.7 eV too high; no compound was checked."}, "notes": ["One atom of Y took the place of one of Ta in a supercell of 72 atoms that repeats every 10.2 Å, and the atoms were relaxed in the fixed cell. Each of two unlike sites was calculated.", "No site between the atoms was calculated. Each relaxation kept its starting symmetry, so a lower form with less would have been missed. Zero-point motion and the entropy of vibrations are left out.", "An element's sites are numbered in the order in which the structure lists them.", "The values leave out spin–orbit coupling."], "structure": {"cell": {"a": 5.201, "c": 2.908}, "sites": [["Ta", "1a", 0, 0, 0], ["Ta", "2d", "1/3", "2/3", 0.5], ["N", "3f", 0.3923, 0, 0]], "relaxed_in": "r²SCAN", "starting_structure": "a measured one from the Crystallography Open Database"}, "values": {"replaces": "Ta", "site": ["Ta", "2d", "1/3", "2/3", 0.5], "heat_of_solution_from_its_element_eV": -1.99, "chemical_potential_of_the_replaced_atom_for_that_heat_from_its_element_eV": -1.69, "heat_of_solution_at_saturation_eV": 0.9, "change_of_volume_Å3_per_solute_atom": 6.6}, "ground_state": {"method": "r²SCAN", "program": "dft", "energy_above_hull_meV_per_atom": 0, "magnetic_order": "none"}, "notes_on_the_results": {"notes": ["Its heat of solution on Ta2 is −1.99 eV, counted from hcp Y (space group P6_3/mmc, ferromagnetic in r²SCAN, unlike the real metal; the moments lower it by about 40 meV per atom), so dissolving it gives off heat. That is for the growth of the host that favours the solute most, with a chemical potential, counted from the element at 0 K, of −1.69 eV for Ta, in equilibrium with N₂ gas at 1000 K and 1 bar. It would be −1.50 eV on Ta1. At saturation the heat on Ta2 is 0.90 eV, with chemical potentials, counted from the elements at 0 K, of −1.59 eV for Y and −0.39 eV for Ta, in equilibrium with solid YN from the Materials Project. The higher that is, the less dissolves there. The other elements' sites weren't calculated, and may be cheaper.", "Relaxing moves the nearest atoms: 6 N by 0.10 Å outwards on average. By the cell's stress and the host's bulk modulus, each atom of Y would swell the crystal by 6.6 Å³, or 58% of a mean atom's volume. For the fixed cell's strain, 0.04 eV has been taken off its energy there. No moment was put on the solute."]}, "run_times": {"this_property": ["Choice of a supercell: 3 s on 16 vCPUs (Intel Xeon).", "r²SCAN single point, 3 runs (6 atoms, 2,592 k-points): 24 to 29 s each on 4 vCPUs (AMD EPYC), summing to 80 s.", "r²SCAN single point, 4 runs (72 atoms): from 55 s (3×3×3 k-mesh, spin-polarised) to 4.6 min (6×6×6 k-mesh) on 16 vCPUs (AMD EPYC), summing to 9.3 min.", "r²SCAN relaxation in a fixed cell, 4 runs (72 atoms, 3×3×3 k-mesh): from 46 s (4 steps) to 61 s (5 steps) on 16 vCPUs (AMD EPYC), summing to 3.5 min.", "Together these used 3.5 vCPU-hours.", "Its runs, timed or not, include those on the perfect crystal, but not any shared ones behind its elements' energies and its competing phases."]}}